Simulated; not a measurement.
{"formula": "CsTlAgTe2", "space_group": "C2/m", "property": "Bader charges", "method": {"name": "r²SCAN+rVV10, with Bader's analysis of the density", "program": "our DFT code", "known_error": "In our tests on over 100 crystals, our DFT code's and VASP's mean charges of an element differed by 0.01 e in the median, and by about 0.3 e at most, in perchlorates, where our DFT code's match a calculation with all the electrons."}, "notes": ["Sites are numbered by element in the order of the structure's list, and are given only where an element's atoms differ by 0.05 e or more.", "A Bader charge is not an oxidation state: in a salt it's usually smaller, and in an alloy it also counts how the atoms share the space.", "Our own script averages the atoms' charges, and gives any maximum of the density on a bond between two like atoms of a non-metal or metalloid to those atoms.", "Electrons between the atoms, as in an electride, count as an atom's unless the density has a maximum there.", "The values leave out spin–orbit coupling."], "structure": {"cell": {"a": 14.432, "b": 5.392, "c": 10.362, "beta": 101.27}, "sites": [["Cs", "4i", 0.1722, 0, 0.1924], ["Tl", "4i", 0.4492, 0, 0.2932], ["Ag", "4i", 0.1516, 0, 0.5624], ["Te", "4i", 0.1098, 0, 0.8164], ["Te", "4i", 0.3548, 0, 0.549]], "relaxed_in": "r²SCAN+rVV10", "starting_structure": "a calculated one from the Alexandria database"}, "values": {"mean_charges_e": {"Cs": 0.78, "Tl": 0.36, "Ag": 0.14, "Te": -0.64}, "charges_of_unlike_sites_e": {"Te1": -0.7, "Te2": -0.58}, "mean_basin_volumes_Å3": {"Cs": 40.8, "Tl": 31.2, "Ag": 24.8, "Te": 45.1}}, "ground_state": {"method": "r²SCAN+rVV10", "program": "our DFT code", "energy_above_hull_meV_per_atom": 99, "magnetic_order": "none"}, "notes_on_the_results": {"notes": ["The basins leave out 5% of the cell, where the density is under 0.001 electrons per bohr³."]}, "run_times": {"this_property": ["Our DFT code, r²SCAN+rVV10 single point with Bader charges (10 atoms, 240 k-points): 29 s on 16 vCPUs (Intel Xeon)."]}}